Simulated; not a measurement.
{"formula": "Rb2K3InBr6", "space_group": "C2/m", "property": "relaxed structure and formation energy", "method": {"name": "r²SCAN+rVV10", "program": "dft"}, "notes": ["A learned potential took the relaxation's first steps, and DFT finished it. No distortion of lower symmetry was looked for, except any that an order of spins or orbitals brings, so the crystal may be unstable against one.", "The hull is built from a list of measured and predicted phases of these elements, in the same method. Most of those were relaxed by a learned potential and then loosely by DFT, which in a few left the potential's cell as it was.", "A label such as K1 counts that element's sites, in the structure's order.", "The formation energy is relative to bcc Rb, bcc K, fcc In and solid Br₂.", "Our list of phases has no other structure of this formula, so none was compared.", "The gap of a halide in r²SCAN+rVV10 is typically 25 to 35% too narrow, by our tests."], "values": {"formation_energy_eV_per_atom": -1.757, "energy_above_hull_meV_per_atom": 21, "cohesive_energy_eV_per_atom": 3.09, "band_gap_eV": 3.55, "gap_is_direct": false, "least_direct_gap_eV": 3.59, "density_g_per_cm3": 3.33, "volume_Å3_per_atom": 36.72, "magnetic_order": "none", "dimensions_of_bonding": 3, "is_polar": false, "nearest_neighbours_Å": {"K–Br": 3.25, "In–Br": 3.33, "Rb–Br": 3.37}, "neighbours": {"Rb": "6 Br (1 at 3.37, 2 at 3.38 and 3 at 3.40 Å) [RbBr₆ octahedron]", "K1": "6 Br (2 at 3.27 and 4 at 3.31 Å) [KBr₆ octahedron]", "K2": "6 Br (3 at 3.25, 2 at 3.27 and 1 at 3.31 Å) [KBr₆ octahedron]", "In": "6 Br (2 at 3.33 and 4 at 3.34 Å) [InBr₆ octahedron]", "Br1": "3 K at 3.27 Å and 3 Rb at 3.40 Å", "Br2": "3 K (2 at 3.25 and 1 at 3.31 Å), 1 In at 3.33 Å and 2 Rb at 3.38 Å", "Br3": "3 K (1 at 3.25 and 2 at 3.31 Å), 2 In at 3.34 Å and 1 Rb at 3.37 Å"}, "lowest_mixture_of_other_formulas": [{"formula": "KBr", "space_group": "Fm-3m", "share_of_atoms": 0.5, "formation_energy_eV_per_atom": -1.979, "structure_is_from": "the Materials Project"}, {"formula": "Rb3InBr6", "space_group": "Pnma", "share_of_atoms": 0.278, "formation_energy_eV_per_atom": -1.648, "structure_is_by_analogy": true}, {"formula": "RbBr", "space_group": "Pm-3m", "share_of_atoms": 0.167, "formation_energy_eV_per_atom": -1.985, "structure_is_from": "the Materials Project"}, {"formula": "In", "share_of_atoms": 0.056}], "energy_above_that_mixture_meV_per_atom": 21}, "structure": {"cell": {"a": 20.531, "b": 4.69, "c": 9.425, "beta": 103.85}, "sites": [["Rb", "4i", 0.3347, 0, 0.1701], ["K", "2a", 0, 0, 0], ["K", "4i", 0.3333, 0, 0.6667], ["In", "2c", 0, 0, 0.5], ["Br", "4i", 0.164, 0, 0.0897], ["Br", "4i", 0.1671, 0, 0.5729], ["Br", "4i", 0.4964, 0, 0.7506]], "relaxed_in": "r²SCAN+rVV10", "before_relaxation": {"source": "a calculated one from the Alexandria database", "space_group": "C2/m", "cell": {"a": 20.978, "b": 4.807, "c": 9.629, "beta": 103.47}, "sites": [["Rb", "4i", 0.3343, 0, 0.1695], ["K", "2a", 0, 0, 0], ["K", "4i", 0.3341, 0, 0.6658], ["In", "2c", 0, 0, 0.5], ["Br", "4i", 0.1639, 0, 0.0897], ["Br", "4i", 0.1665, 0, 0.5742], ["Br", "4i", 0.4973, 0, 0.7487]]}}, "notes_on_the_results": {"notes": ["Through its 6 Br, In shares edges with 2 In. That count leaves out Rb and K.", "The RbBr in the mixture lies 3 meV per atom below its usual form, which is in space group Fm-3m (COD 9009737).", "No moments survive from a start with parallel spins.", "The band gap is indirect, from the zone-boundary point k = (1, 0, −0.5) to the zone-boundary point k = (0, 0, 0.5). The least direct gap lies at the zone-boundary point k = (1, 0, −0.5). Here k is in the reciprocal axes of the conventional cell."], "on_the_method": {"known_error": "On compounds with a large volume per atom in our tests, it missed measured formation enthalpies by 0.06 eV per atom and volumes by 1.7% on average. Its competing phases and elements may have used any of our builds. Put on one zero, their energies agreed within 0.13 meV per atom in nine of ten, but about one magnetic run in fifty ended in another state."}}, "run_times": {"relaxation_and_ground_state": ["The learned potential PET-MAD, first guess at the structure, which DFT may not use (12 atoms): 18 s on 4 vCPUs (AMD EPYC).", "r²SCAN+rVV10 single point (12 atoms, 24 k-points, spin-polarised): 9 s on 4 vCPUs (AMD EPYC).", "r²SCAN+rVV10 relaxation, 2 runs (12 atoms): 6 s (24 k-points, 5 steps) and 9 s (96 k-points, 2 steps) on 16 vCPUs.", "r²SCAN+rVV10 single point with band energies, 2 runs (12 atoms, 24 k-points): 6 s (bands at 76 k-points) and 8 s (bands at 48 k-points) on 16 vCPUs.", "r²SCAN+rVV10 single point with band energies (12 atoms, 24 k-points, bands at 15 k-points): 7 s on 4 vCPUs (AMD EPYC).", "Together these used 10 vCPU-minutes."]}}